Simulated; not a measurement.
{"formula": "VSb(SeO3)4", "space_group": "P2_1/c", "property": "orbital make-up of the electronic states", "method": {"name": "r²SCAN, with Löwdin's projections of the states", "program": "our DFT code", "known_error": "In our tests on 61 crystals, our DFT code and VASP agreed within 0.05 eV on a centre and 1 point on a share nine times in ten, but another choice of orbitals often changes a share by 10 to 60% of itself, and typically moves a centre by 0.1 eV, or by 0.3 for an early metal's d and 0.7 for a metal's p."}, "notes": ["Our DFT code projects the states on free atoms' orbitals, made orthogonal by Löwdin's method, and our own script averages over energy, so counts and shares are approximate.", "A shell's centre is the mean energy of the middle 80% of its filled states, over all its element's atoms, and its marks are the means around their 10% and 90% points. Its count includes its share of the bonds, so a formally empty shell has one too.", "What a shell has below the lowest energy that is counted, as in the 2s bands of N, O and F, is left out, so its count can be short.", "Energies are from the valence-band top, and states are counted down to −12 eV, or −17 for Sb 5s. A shell may have gaps between its marks, so its centre is a mean and needn't be a level. Weight in a distant band can pull a mark far out, and the centre too.", "The shares of the highest filled and the lowest empty state are means over any states that are degenerate with them. Those within 0.3 eV can differ, since a flatter band nearby can outweigh that state.", "The rest of the states lies in shells that aren't named, such as most elements' outer s, or in no orbital, as between the atoms. Most metals' empty p shells aren't projected on, so their neighbours' counts and shares take in part of that weight.", "These states are calculated without spin–orbit coupling, which would split Sb 5p and Se 4p.", "The remaining notes are on the crystal's structure and ground state.", "r²SCAN can choose the wrong magnetic order, or give one to a crystal that really has none."], "caution": "The crystal's structure or ground state is in some doubt; see the notes after the results.", "values": {"filled_shells": {"V 3d": {"electrons_per_atom": 3.0, "centre_eV": -2.18, "lower_mark_eV": -6.7, "upper_mark_eV": -0.1}, "Sb 5s": {"electrons_per_atom": 0.7, "centre_eV": -11.47, "lower_mark_eV": -14.1, "upper_mark_eV": -7.5}, "Sb 5p": {"electrons_per_atom": 1.0, "centre_eV": -7.68, "lower_mark_eV": -8.8, "upper_mark_eV": -4.9}, "Se 4p": {"electrons_per_atom": 2.0, "centre_eV": -6.85, "lower_mark_eV": -8.7, "upper_mark_eV": -3.1}, "O 2p": {"electrons_per_atom": 4.7, "centre_eV": -4.75, "lower_mark_eV": -8.0, "upper_mark_eV": -2.8}}, "shares_within_0.3_eV_of_the_valence_band_top_percent": {"V 3d": 79, "O 2p": 13, "Se 4p": 5, "the rest": 3}, "shares_within_0.3_eV_of_the_conduction_band_bottom_percent": {"V 3d": 76, "O 2p": 13, "Se 4p": 6, "Sb 5s": 2, "the rest": 3}, "shares_of_the_highest_filled_state_percent": {"V 3d": 76, "O 2p": 17, "Se 4p": 4, "the rest": 3}, "shares_of_the_lowest_empty_state_percent": {"V 3d": 83, "O 2p": 9, "Se 4p": 6, "the rest": 2}, "other_spins_edge_below_the_valence_band_top_eV": 2.3, "other_spins_edge_above_the_conduction_band_bottom_eV": 0.27, "top_and_bottom_have_opposite_spins": false}, "structure": {"cell": {"a": 8.05, "b": 8.091, "c": 8.108, "beta": 90.73}, "sites": [["V", "2a", 0, 0, 0], ["Sb", "2d", 0.5, 0, 0.5], ["Se", "4e", 0.1607, 0.1708, 0.3296], ["Se", "4e", 0.3252, 0.6664, 0.3337], ["O", "4e", 0.0285, 0.0351, 0.2413], ["O", "4e", 0.0339, 0.2408, 0.9674], ["O", "4e", 0.2463, 0.5362, 0.4701], ["O", "4e", 0.2592, 0.0277, 0.4664], ["O", "4e", 0.4661, 0.5328, 0.2409], ["O", "4e", 0.4741, 0.7415, 0.9631]], "relaxed_in": "r²SCAN", "starting_structure": "a calculated one from the Alexandria database"}, "ground_state": {"method": "r²SCAN", "program": "our DFT code", "energy_above_hull_meV_per_atom": 0, "magnetic_order": "ferromagnetic", "kind_of_order_is_decided_in_this_method": false}, "notes_on_the_results": {"notes": ["The remaining notes are on the crystal's structure and ground state.", "The magnetic order is undecided, since the lowest states are too close to rank with confidence.", "Without a U, the gap in r²SCAN of a compound with moments on an open d shell can be several times too narrow."]}, "run_times": {"this_property": ["Our DFT code, r²SCAN single point with density of states (36 atoms, 3×3×3 k-mesh, 7×7×7 k-mesh for the density of states, spin-polarised): 2.7 min on 16 vCPUs (AMD EPYC)."]}}